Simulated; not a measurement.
{"formula": "LaRh3Ga2", "space_group": "P6/mmm", "property": "Raman spectrum", "method": {"name": "harmonic modes at Γ, from force constants by perturbation theory in r²SCAN", "program": "The DFT code, with our own scripts for the modes and their symmetries", "known_error": "In our tests on 8 metals, half of 23 measured Raman lines were met within 2.1%, but three were 13 to 15% off."}, "notes": ["The lines' areas aren't calculated.", "The k-points can move a metal's low modes far: in our tests a denser mesh raised one by half in one metal, and made a large imaginary one real in another."], "caution": "Some of these results are doubtful; see the notes after them.", "values": {"lines_allowed_by_symmetry": 1, "strongest_line_cm-1": 179, "strongest_line_percent_of_area": null, "strongest_line_efficiency_1e-9_per_cm_per_sr": null, "total_efficiency_1e-9_per_cm_per_sr": null, "lines": [{"frequency_cm-1": 179, "symmetry": "E2g", "kinetic_energy_and_motion": "Ga 100%"}], "optical_modes_by_where_symmetry_allows_them": {"Raman": "E2g", "infrared": "2A2u + 3E1u", "neither Raman nor infrared": "B1g + B1u + B2u + E2u"}}, "structure": {"cell": {"a": 5.654, "c": 3.79}, "sites": [["La", "1a", 0, 0, 0], ["Rh", "3g", 0.5, 0, 0.5], ["Ga", "2c", "1/3", "2/3", 0]], "relaxed_in": "r²SCAN", "starting_structure": "a calculated one from the Materials Project"}, "ground_state": {"method": "r²SCAN", "program": "dft", "energy_above_hull_meV_per_atom": 0, "magnetic_order": "none"}, "notes_on_the_results": {"notes": ["In r²SCAN the crystal has no gap, so any laser would be in resonance.", "Its harmonic spectrum, by frozen waves, has a mode of 25i cm⁻¹ at L, so the crystal may distort at 0 K, and all of this is for the undistorted structure."]}, "run_times": {"this_property": ["r²SCAN DFPT Γ-point phonons with their ground state (6 atoms, 1,053 k-points): 6.4 min on 16 vCPUs (AMD EPYC)."]}}